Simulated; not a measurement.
{"formula": "BaPtBi2", "space_group": "Cmcm", "property": "orbital make-up of the electronic states", "method": {"name": "r²SCAN+rVV10, with Löwdin's projections of the states", "program": "our DFT code", "known_error": "In our tests on 61 crystals, our DFT code and VASP agreed within 0.05 eV on a centre and 1 point on a share nine times in ten, but another choice of orbitals often changes a share by 10 to 60% of itself, and typically moves a centre by 0.1 eV, or by 0.3 for an early metal's d and 0.7 for a metal's p."}, "notes": ["Our DFT code projects the states on free atoms' orbitals, made orthogonal by Löwdin's method, and our own script averages over energy, so counts and shares are approximate.", "A shell's centre is the mean energy of the middle 80% of its filled states, over all its element's atoms, and its marks are the means around their 10% and 90% points. Its count includes its share of the bonds, so a formally empty shell has one too.", "Energies are from the Fermi level, and states are counted down to −12 eV, or −17 for Ba 5p, Bi 6s and Bi 6p. A shell may have gaps between its marks, so its centre is a mean and needn't be a level. Weight in a distant band can pull a mark far out, and the centre too.", "Densities of states are of both spins, and are converged to about 5%, except beside narrow peaks and in dips. Those at the Fermi level are averaged over about 0.1 eV, so beside a steep edge they take in its tail.", "The rest of the states lies in shells that aren't named, such as most elements' outer s, or in no orbital, as between the atoms. Most metals' empty p shells aren't projected on, so their neighbours' counts and shares take in part of that weight.", "The empty d shell of Ba is projected on for the shares, and not for the counts.", "The d shell of Ba is wide enough to take in part of the neighbours' states, so its weight at the Fermi level can be too high.", "These states are calculated without spin–orbit coupling, which would split Ba 5p, Bi 6p and Pt 5d."], "values": {"filled_shells": {"Ba 5p": {"electrons_per_atom": 6.0, "centre_eV": -14.11, "lower_mark_eV": -14.3, "upper_mark_eV": -13.6}, "Pt 5d": {"electrons_per_atom": 9.2, "centre_eV": -3.33, "lower_mark_eV": -4.6, "upper_mark_eV": -1.7}, "Bi 6s": {"electrons_per_atom": 1.8, "centre_eV": -11.19, "lower_mark_eV": -12.5, "upper_mark_eV": -6.1}, "Bi 6p": {"electrons_per_atom": 3.7, "centre_eV": -2.96, "lower_mark_eV": -6.1, "upper_mark_eV": -0.7}}, "states_at_the_fermi_level_per_eV_per_atom": 0.35, "mean_states_per_eV_per_atom_in_ranges_from_the_fermi_level": {"−1.5 to 0 eV": 0.53, "−0.3 to 0 eV": 0.4, "0 to 0.3 eV": 0.31, "0 to 1.5 eV": 0.43}, "shares_at_the_fermi_level_percent": {"Bi 6p": 52, "Ba 5d": 18, "Pt 5d": 17, "Bi 6s": 5, "the rest": 8}, "states_at_the_fermi_level_per_eV_per_atom_of_its_element": {"Ba 5d": 0.25, "Pt 5d": 0.23, "Bi 6s": 0.032, "Bi 6p": 0.36}}, "structure": {"cell": {"a": 4.996, "b": 19.013, "c": 5.145}, "sites": [["Ba", "4c", 0, 0.1073, 0.25], ["Pt", "4c", 0, 0.3115, 0.25], ["Bi", "4c", 0, 0.455, 0.25], ["Bi", "4c", 0, 0.7477, 0.25]], "relaxed_in": "r²SCAN+rVV10", "starting_structure": "a calculated one from the Alexandria database"}, "ground_state": {"method": "r²SCAN+rVV10", "program": "our DFT code", "energy_above_hull_meV_per_atom": 0, "magnetic_order": "none"}, "notes_on_the_results": {"notes": ["Within 1.5 eV of the Fermi level the density of states, per eV and atom and averaged over about 0.1 eV, is highest (0.84) at −1.45 eV. Within 1.5 eV of the Fermi level it is lowest (0.30) at +0.20 eV."]}, "run_times": {"this_property": ["Our DFT code, r²SCAN+rVV10 single point with density of states, 2 runs (8 atoms, 448 k-points, 2,548-point k-mesh for the density of states): 42 to 43 s each on 16 vCPUs (AMD EPYC).", "Of these, the runs added for the analysis of the shells (methods run: r²SCAN+rVV10) used 11 vCPU-minutes.", "Of these, the runs added for the analysis of the Fermi level (methods run: r²SCAN+rVV10) used 11 vCPU-minutes.", "A calculation may also rest on runs that weren't added for it."]}}